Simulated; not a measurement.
{"formula": "Sc4RuAl3", "space_group": "P4/mmm", "property": "relaxed structure and formation energy", "method": {"name": "r²SCAN", "program": "dft", "known_error": "On alloys and other crystals with few anions or none in our tests, it missed measured formation enthalpies by 0.05 eV per atom and volumes by 1.5% on average. Its competing phases and elements may have used one too. Put on one zero, their energies agreed within 0.13 meV per atom in nine of ten, but about one magnetic run in fifty ended in another state."}, "notes": ["A learned potential took the relaxation's first steps, and DFT finished it. No distortion of lower symmetry was looked for, except any that an order of spins or orbitals brings, so the crystal may be unstable against one.", "The hull is built from a list of measured and predicted phases of these elements, in the same method. Most of those were relaxed by a learned potential and then loosely by DFT, which in a few left the potential's cell as it was.", "In our tests the cohesive energies of 22 transition metals missed by 0.4 eV per atom on average, and a compound carries its elements' errors in proportion.", "The states at the Fermi level are averaged over about 0.1 eV.", "A label such as Sc1 counts that element's sites, in the structure's order.", "The formation energy is relative to hcp Sc (ferromagnetic in r²SCAN, unlike the real metal; the moments lower that metal by about 40 meV per Sc atom), hcp Ru and fcc Al.", "Our list of phases has no other structure of this formula, so none was compared."], "structure": {"cell": {"a": 3.308, "c": 13.53}, "sites": [["Sc", "2g", 0, 0, 0.1103], ["Sc", "2g", 0, 0, 0.3692], ["Ru", "1c", 0.5, 0.5, 0], ["Al", "1d", 0.5, 0.5, 0.5], ["Al", "2h", 0.5, 0.5, 0.2389]], "relaxed_in": "r²SCAN", "before_relaxation": {"source": "a calculated one from the Alexandria database", "space_group": "P4/mmm", "cell": {"a": 3.319, "c": 13.496}, "sites": [["Sc", "2g", 0, 0, 0.1118], ["Sc", "2g", 0, 0, 0.37], ["Ru", "1c", 0.5, 0.5, 0], ["Al", "1d", 0.5, 0.5, 0.5], ["Al", "2h", 0.5, 0.5, 0.2406]]}}, "values": {"formation_energy_eV_per_atom": -0.561, "energy_above_hull_meV_per_atom": 2, "cohesive_energy_eV_per_atom": 4.71, "band_gap_eV": 0.0, "states_at_fermi_level_per_eV_per_atom": 0.33, "unenhanced_sommerfeld_coefficient_mJ_per_K2_per_mol_of_atoms": 0.78, "density_g_per_cm3": 4.06, "volume_Å3_per_atom": 18.5, "magnetic_order": "none", "dimensions_of_bonding": 3, "is_polar": false, "nearest_neighbours_Å": {"Sc–Ru": 2.77, "Sc–Al": 2.91}, "neighbours": {"Sc1": "4 Ru at 2.77 Å, 4 Al at 2.91 Å and 6 Sc (1 at 2.98, 4 at 3.31 and 1 at 3.50 Å)", "Sc2": "8 Al at 2.93 Å and 6 Sc (4 at 3.31, 1 at 3.50 and 1 at 3.54 Å)", "Ru": "8 Sc at 2.77 Å and 2 Al at 3.23 Å", "Al1": "8 Sc at 2.93 Å and 4 Al at 3.31 Å", "Al2": "8 Sc (4 at 2.91 and 4 at 2.93 Å), 1 Ru at 3.23 Å and 4 Al at 3.31 Å"}, "shortest_distances_of_other_pairs_Å": {"Ru–Ru": 3.31}, "lowest_mixture_of_other_formulas": [{"formula": "Sc3RuAl2", "space_group": "P4/mmm", "share_of_atoms": 0.5, "formation_energy_eV_per_atom": -0.59, "structure_is_from": "Alexandria"}, {"formula": "Sc2Al", "space_group": "P6_3/mmc", "share_of_atoms": 0.25, "formation_energy_eV_per_atom": -0.376, "structure_is_from": "the Materials Project"}, {"formula": "Sc2RuAl3", "space_group": "P6_3/mmc", "share_of_atoms": 0.25, "formation_energy_eV_per_atom": -0.698, "structure_is_from": "the Materials Project"}], "energy_above_that_mixture_meV_per_atom": 2}, "notes_on_the_results": {"notes": ["The relaxed crystal is itself among the listed phases, one from Alexandria.", "No lower state came from starting with parallel or opposed spins."]}, "run_times": {"relaxation_and_ground_state": ["The learned potential PET-MAD, first guess at the structure, which DFT may not use (8 atoms): 11 s on 4 vCPUs (Intel Xeon).", "r²SCAN single point, 10 runs: from 10 s (8 atoms, 256 k-points, light settings) to 24 s (16 atoms, 128 k-points, spin-polarised, light settings) on 4 vCPUs (AMD EPYC), summing to 2.7 min.", "r²SCAN single point (16 atoms, 128 k-points, spin-polarised, light settings): 13 s on 16 vCPUs (AMD EPYC).", "r²SCAN relaxation (8 atoms, 256 k-points, 5 steps): 18 s on 4 vCPUs (AMD EPYC).", "r²SCAN single point with band energies (8 atoms, 288 k-points, bands at 162 k-points): 17 s on 4 vCPUs (AMD EPYC).", "Together these used 17 vCPU-minutes."]}}